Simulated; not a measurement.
{"formula": "IrPtGe4", "space_group": "I4_1/amd", "property": "electric field gradients and quadrupole couplings", "method": {"name": "r²SCAN", "program": "dft", "known_error": "These runs use's own PAW data, which differ from the ground state's."}, "notes": ["The gradients are for atoms at rest. Vzz is the tensor's principal value of largest size. A coupling is the size of eQVzz/h, for the isotope's tabulated quadrupole moment Q (Stone, IAEA, INDC(NDS)-0833, 2021).", "Spin–orbit coupling is left out, which can move the gradients at and beside Ir and Pt. In our tests it moved some heavy elements' by next to nothing, and Bi's in Bi₂Se₃ by over half.", "We haven't compared a gradient at Pt with measurement, so the known error doesn't cover it."], "caution": "Some of these results are doubtful; see the notes after them.", "values": {"sites": {"Ir": {"Vzz_1e21_V_per_m2": -0.81, "asymmetry": 0.0, "Vzz_axis": "along c", "isotope": "191Ir", "quadrupole_coupling_size_MHz": 16.0, "highest_NQR_line_MHz": 8.0}, "Pt": {"Vzz_1e21_V_per_m2": 0.67, "asymmetry": 0.0}, "Ge": {"Vzz_1e21_V_per_m2": -4.29, "asymmetry": 0.97, "isotope": "73Ge", "quadrupole_coupling_size_MHz": 20.3, "highest_NQR_line_MHz": 3.11}}}, "structure": {"origin_choice": 2, "cell": {"a": 5.966, "c": 11.866}, "sites": [["Ir", "4a", 0, 0.75, 0.125], ["Pt", "4b", 0, 0.25, 0.375], ["Ge", "16f", 0.2445, 0, 0]], "relaxed_in": "r²SCAN", "starting_structure": "a calculated one from the Alexandria database"}, "ground_state": {"method": "r²SCAN", "program": "dft", "energy_above_hull_meV_per_atom": 29, "magnetic_order": "none"}, "notes_on_the_results": {"notes": ["At Ir, a coarser mesh of k-points changes the gradient by 21%.", "By Löwdin's projections in the DFT code, Ir's d orbitals hold 8.10 electrons, and dxy + dx²−y² − (dxz + dyz)/2 − dz² is 0.00, with z along the axis of Vzz. These counts move charge from anions to cations, so they compare only between sites with like neighbours, and to about 0.03 electron. A positive imbalance makes Vzz more positive, but uneven p orbitals, which aren't counted, often outweigh it.", "The gradient at Pt is what is left of large parts that cancel.", "The gradient at Ir is less sure than the known error says.", "At Pt and Ge, a coarser mesh of k-points may change the gradient by up to a quarter, or by 0.04 × 10²¹ V/m² where it is small.", "Where the asymmetry is near 1, Vzz's sign and axis say little."]}, "run_times": {"this_property": ["r²SCAN single point with electric field gradients (12 atoms, 972 k-points): 68 s on 4 vCPUs (Intel Xeon).", "r²SCAN single point with electric field gradients on a coarser k-mesh as a check (12 atoms, 432 k-points): 44 s on 4 vCPUs (Intel Xeon).", "r²SCAN single point (12 atoms, 432 k-points): 20 s on 4 vCPUs (AMD EPYC).", "Together these used 8.8 vCPU-minutes."]}}